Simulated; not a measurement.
{"formula": "Mg3ZrCd4", "space_group": "P4/mmm", "property": "plasma frequency and Fermi velocity", "method": {"name": "r²SCAN", "program": "The DFT code and BoltzTraP2 26.3.1", "known_error": "In our tests on 28 metals, its plasma frequencies missed the measured ones by 13% in the median and were mostly too high, most of all in the magnets Fe and FeSn, at 1.7 and 2.6 times the measured."}, "notes": ["BoltzTraP2 interpolated the bands from 312 irreducible k-points. The sums over the Fermi surface are at 300 K, without spin–orbit coupling. The plasma frequency is Drude's, unscreened. All electrons are taken to have one mean free path λ, which isn't calculated. Correlations that make electrons heavier are left out."], "values": {"plasma_frequency_eV": 4.69, "rms_fermi_velocity_1e5_m_per_s": 7.24, "resistivity_times_mean_free_path_1e-16_ohm_m2": 17.2, "lowest_plasma_frequency_eV": 4.09, "highest_plasma_frequency_eV": 4.97, "resistivity_times_mean_free_path_along_best_axis_1e-16_ohm_m2": 15.6, "resistivity_times_mean_free_path_along_worst_axis_1e-16_ohm_m2": 22.0}, "structure": {"cell": {"a": 4.726, "c": 7.47}, "sites": [["Mg", "1a", 0, 0, 0], ["Mg", "1b", 0, 0, 0.5], ["Mg", "1c", 0.5, 0.5, 0], ["Zr", "1d", 0.5, 0.5, 0.5], ["Cd", "4i", 0, 0.5, 0.2464]], "relaxed_in": "r²SCAN", "starting_structure": "a calculated one from the Alexandria database"}, "ground_state": {"method": "r²SCAN", "program": "dft", "energy_above_hull_meV_per_atom": 4, "magnetic_order": "none"}, "notes_on_the_results": {"notes": ["The plasma frequency is 4.97 eV in the ab plane and 4.09 along c, with a root mean square of 4.69. On their own k-mesh, these sums have 0.34 states per eV and atom at the Fermi level.", "The resistivity times λ is 15.6 × 10⁻¹⁶ Ω m² in the ab plane and 22.0 along c, with a harmonic mean of 17.2."]}, "run_times": {"this_property": ["r²SCAN single point with band energies, 2 runs (8 atoms, 294 k-points): 7 s (bands at 60 k-points) and 8 s (bands at 126 k-points) on 4 vCPUs (AMD EPYC).", "r²SCAN single point with band energies, 3 runs (8 atoms, 294 k-points): from 5 s (bands at 312 k-points) to 14 s (bands at 320 k-points) on 16 vCPUs (Intel Xeon), summing to 32 s.", "BoltzTraP2, band interpolation and Boltzmann transport, 3 runs (8 atoms, 4 bands): from 8 s (126 irreducible k-points) to 9 s (60 irreducible k-points) on 4 vCPUs (Intel Xeon), summing to 25 s.", "Together these used 11 vCPU-minutes."]}}